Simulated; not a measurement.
{"formula": "CsRb2F3", "space_group": "Immm", "property": "electric field gradients and quadrupole couplings", "method": {"name": "r²SCAN", "program": "dft", "known_error": "In our tests on 74 crystals, 83 quadrupole couplings of various elements lay typically 10% from the measured ones, and within 25% four times in five, though small ones can be far off."}, "notes": ["The gradients are for atoms at rest. Vzz is the tensor's principal value of largest size. A coupling is the size of eQVzz/h, for the isotope's tabulated quadrupole moment Q (Stone, IAEA, INDC(NDS)-0833, 2021). A site's number counts its element's sites in the structure's order.", "The remaining notes are on the crystal's structure and ground state.", "The gap of a halide in r²SCAN is typically 25 to 35% too narrow, by our tests."], "caution": "Some of these results are doubtful; see the notes after them.", "structure": {"cell": {"a": 4.069, "b": 5.78, "c": 12.237}, "sites": [["Cs", "2a", 0, 0, 0], ["Rb", "4i", 0, 0, 0.3336], ["F", "2d", 0.5, 0, 0.5], ["F", "4j", 0.5, 0, 0.1779]], "relaxed_in": "r²SCAN", "starting_structure": "a calculated one from the Alexandria database"}, "values": {"sites": {"Cs": {"Vzz_1e21_V_per_m2": 4.24, "asymmetry": 0.53, "isotope": "133Cs", "quadrupole_coupling_size_MHz": 0.352, "highest_NQR_line_MHz": 0.073}, "Rb": {"Vzz_1e21_V_per_m2": -1.41, "asymmetry": 0.88, "Vzz_axis": "along a", "isotope": "87Rb", "quadrupole_coupling_size_MHz": 4.55, "highest_NQR_line_MHz": 2.55}, "F1": {"Vzz_1e21_V_per_m2": -1.06, "asymmetry": 0.31}, "F2": {"Vzz_1e21_V_per_m2": 0.57, "asymmetry": 0.21}}}, "ground_state": {"method": "r²SCAN", "program": "dft", "energy_above_hull_meV_per_atom": 8, "magnetic_order": "none"}, "notes_on_the_results": {"notes": ["Where the asymmetry is near 1, Vzz's sign and axis say little."]}, "run_times": {"this_property": ["r²SCAN single point with electric field gradients (6 atoms, 243 k-points): 11 s on 4 vCPUs (Intel Xeon)."]}}